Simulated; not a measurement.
{"material": "amorphous Hf₄₅Zr₂₃Si₁₈Al₁₄ oxynitride with 23% N", "family": "amorphous high-κ oxides", "design": {"base": "Hf", "second": "Al", "second_percent": 14, "third": "Zr", "third_percent": 23, "fourth": "Si", "fourth_percent": 18, "nitrogen": 23}, "nominal_atomic_percent": {"Al": 5.13, "Hf": 16.48, "N": 14.58, "O": 48.8, "Si": 6.59, "Zr": 8.42}, "method": "The learned potential PET-MAD-S 1.6 cooled 6 melts of about 101 atoms (starting temperature 4000 to 4400 K) at 89 to 98 K/ps, with its pressure corrected to DFT's, to 45% of their starting temperature, and then to 300 K in a few ps. r²SCAN+rVV10 then relaxed each glass's atoms and volume at 0 K. Springs kept the hot anions from pairing. So fast a quench leaves more disorder than a real glass has, and the composition may really crystallise or unmix. VASP then calculated the cells in r²SCAN+rVV10 at one k-point, without spin. A cell counts as relaxed if no force is over 0.15 eV/Å. A learned potential proposes how the ions follow a strain or a field, and directions in which it slides are pinned. That can leave one cell's modulus a fifth too high. The moduli are Voigt's averages, an upper bound. Neighbours are counted within 1.32 times the cation's usual distance to its three nearest anions, and their means are over the cations. The mean bond length averages each kind of bond's median. The formation energy is from the elements' crystals and molecules, whose runs had their own cutoff and k-meshes, with no correction. The electrons' responses are plain r²SCAN's. The spectrum is of independent electrons on a finer mesh, with the empty bands raised by HSE06's shift. Tauc's line is fitted where α is 30,000 to 200,000 per cm, and no gap is given where it ends well below the cells' lowest transitions. The index is at 633 nm, from ε∞ in a finite field, with that spectrum's dispersion.", "check_against_measurements": {"summary": "Against measurements on dense films and bulk glasses of oxides and oxynitrides, this method's mean error, and its root-mean-square error in a change, were: density 1% low and 5% (45 cases); Young's modulus 18% low and 21% (29 cases); index 1% high and 3% (34 cases); dielectric constant κ 3% low and 37% (76 cases); Tauc gap 13% low and 23% (31 cases, and 1 with no value). Over amorphous materials of all sorts, they were 1% high and 2% for 50 bond lengths, and 1% high and 13% for 53 coordination numbers. No formation energy or thermal conductivity was compared.", "properties": {"density": {"bar": "met", "least_change_taken_as_resolved": "12%"}, "Young's modulus": {"bar": "missed, with an error in a change of 21% (23% among films), against a bar of 11% and 64% for predicting no change", "least_change_taken_as_resolved": "26%"}, "refractive index": {"bar": "missed, with an error in a change of 4.1% among films, against a bar of 3.5% and 19% for predicting no change", "least_change_taken_as_resolved": "7%"}, "dielectric constant κ": {"bar": "missed, with an error in a change of 37% (45% among films), against a bar of 15% and 90% for predicting no change", "least_change_taken_as_resolved": "57%"}, "Tauc gap": {"bar": "missed, with an error in a change of 23%, against a bar of 9% and 39% for predicting no change", "least_change_taken_as_resolved": "26%"}, "mean bond length": {"bar": "missed, with an error in a change of 2.7% among films, against a bar of 2% and 22% for predicting no change", "least_change_taken_as_resolved": "4%"}, "mean coordination number": {"bar": "missed, with an error in a change of 13% (15% among films), against a bar of 10% and 69% for predicting no change", "least_change_taken_as_resolved": "17%"}}}, "density_g_per_cm3": {"mean": 6.818, "standard_error": 0.029, "cells": 6}, "youngs_modulus_gpa": {"mean": 147.163, "standard_error": 5.203, "cells": 6}, "refractive_index": {"mean": 2.143, "standard_error": 0.012, "cells": 4}, "static_dielectric_constant": {"mean": 18.262, "standard_error": 0.506, "cells": 4}, "tauc_gap_ev": {"mean": 3.904, "standard_error": 0.157, "cells": 4}, "mean_coordination": {"mean": 5.599, "standard_error": 0.056, "cells": 6}, "mean_bond_length_angstrom": {"mean": 2.044, "standard_error": 0.005, "cells": 6}, "formation_energy_ev_per_atom": {"mean": -2.997, "standard_error": 0.006, "cells": 6}, "reuss_lower_bound_on_youngs_modulus_gpa": 124.444, "neighbours": {"Al": {"N": {"number": 0.903, "median_distance_angstrom": 1.892}, "O": {"number": 3.581, "median_distance_angstrom": 1.807}}, "Hf": {"N": {"number": 1.66, "median_distance_angstrom": 2.155}, "O": {"number": 4.54, "median_distance_angstrom": 2.122}}, "N": {"Al": {"number": 0.315, "median_distance_angstrom": 1.892}, "Hf": {"number": 1.865, "median_distance_angstrom": 2.155}, "Si": {"number": 0.629, "median_distance_angstrom": 1.707}, "Zr": {"number": 0.843, "median_distance_angstrom": 2.168}}, "O": {"Al": {"number": 0.376, "median_distance_angstrom": 1.807}, "Hf": {"number": 1.539, "median_distance_angstrom": 2.122}, "Si": {"number": 0.359, "median_distance_angstrom": 1.647}, "Zr": {"number": 0.837, "median_distance_angstrom": 2.16}}, "Si": {"N": {"number": 1.4, "median_distance_angstrom": 1.707}, "O": {"number": 2.65, "median_distance_angstrom": 1.647}}, "Zr": {"N": {"number": 1.471, "median_distance_angstrom": 2.168}, "O": {"number": 4.843, "median_distance_angstrom": 2.16}}}, "spectrum": {"note": "Near and below the gap it includes the defect states that so fast a quench leaves.", "photon_energy_ev": [2.9, 3.4, 3.9, 4.4, 4.9, 5.4, 5.9, 6.4, 6.9], "epsilon_2": [0.0, 0.005, 0.032, 0.314, 0.795, 1.724, 2.717, 3.531, 4.091]}, "notes_on_the_results": {"remarks": ["HSE06's highest filled and lowest empty levels at Γ, which may be a defect's, lie 4.27, 3.42, 4.10, 3.94 eV apart in the cells. It puts the six levels on each side of the gap 0.93 eV further apart, on average, than r²SCAN does.", "Tauc's line is fitted to the cells' mean r²SCAN spectrum of independent electrons, raised by that much, where α is 30,000 to 200,000 cm⁻¹. α first reaches 10,000 cm⁻¹ at 4.15 eV and 100,000 cm⁻¹ at 5.05 eV.", "The cells' own indices are 2.112, 2.162, 2.134, 2.164, and those cells' mean density is 6.801 g/cm³."]}, "run_times": ["melt and quench on the learned potential PET-MAD-S 1.6 (with VASP's single points, to correct its pressure), 6 runs (98 to 104 atoms): 5,263 to 7,716 s each on 4 vCPUs (AMD EPYC).", "r²SCAN+rVV10 relaxation in VASP, 6 runs (98 to 104 atoms): 469 to 1,911 s each on 16 vCPUs (AMD EPYC).", "r²SCAN response to a field in VASP, 4 runs (98 to 104 atoms): 1,842 to 2,497 s each on 16 vCPUs (AMD EPYC).", "r²SCAN+rVV10 force constants in VASP, 4 runs (98 to 104 atoms): 479 to 687 s each on 16 vCPUs (AMD EPYC, Intel Xeon).", "r²SCAN+rVV10 elastic constants in VASP, 6 runs (98 to 104 atoms): 814 to 1,491 s each on 16 vCPUs (AMD EPYC, Intel Xeon).", "HSE06 levels in VASP, 4 runs (98 to 104 atoms): 234 to 259 s each on 16 vCPUs (AMD EPYC).", "r²SCAN optical spectrum in VASP, 4 runs (98 to 104 atoms): 742 to 1,141 s each on 16 vCPUs (AMD EPYC)."]}